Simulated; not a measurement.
{"formula": "InGa2Te3", "space_group": "C2/m", "property": "point defect", "of": {"defect": "Se on Te's site", "site": ["Te", "4i", 0.4665, 0, 0.6842]}, "method": {"name": "r²SCAN+rVV10 supercell at one k-point, searched from several starting structures in PBEsol, corrected for its size, and set against HSE06's band edges", "program": "VASP 6.6.1, with our DFT code for the band edges and the permittivity, and pydefect 0.10.1 for the correction"}, "notes": ["Charges from +2 to −2 were calculated, in a supercell of 48 atoms whose images lie 10.9 Å apart. There, at one mean-value k-point, away from Γ, VASP relaxed 18 defect structures with PBEsol, and then, with r²SCAN+rVV10, the best at each charge that the defect held. A relaxation stops, often at its first step in the second functional, once it is predicted to gain under 4 meV more in the first or 8 meV in the second, and that gain is counted. One that runs out of steps may have up to 50 meV left. The size correction (after Kumagai and Oba) uses a static permittivity of 8.2 to 12.7 by axis. Of three sites it is on the one that is lowest at a charge of 0, by 0.02 and 0.05 eV in PBEsol. Its other charges were started only there, and on another site its levels may differ.", "The remaining notes are on the crystal's structure and ground state.", "The gap in r²SCAN+rVV10 is typically 20 to 30% too narrow, by our tests."], "caution": "Some of these results are doubtful; see the notes after them.", "structure": {"cell": {"a": 17.896, "b": 4.152, "c": 10.808, "beta": 105.94}, "sites": [["In", "4i", 0.1398, 0, 0.4216], ["Ga", "4i", 0.243, 0, 0.2928], ["Ga", "4i", 0.4387, 0, 0.9159], ["Te", "4i", 0.1509, 0, 0.0534], ["Te", "4i", 0.1604, 0, 0.6903], ["Te", "4i", 0.4665, 0, 0.6842]], "relaxed_in": "r²SCAN+rVV10", "starting_structure": "a calculated one, made by putting other elements into a structure from the Materials Project or the Crystallography Open Database and relaxing it with the learned potential PET-OMat"}, "values": {"host_band_gap_eV": 1.61, "stable_charges": [0], "transition_levels": [], "formation_energy_with_fermi_level_at_valence_band_top_eV": {"0": 0.11, "-1": 2.01}, "formation_energy_with_fermi_level_in_mid_gap_eV": 0.11, "growth_for_these_energies": {"favours_the_defect": "most", "chemical_potentials_from_elements_at_0_K_eV": {"Se": -0.88, "Te": -0.35}, "in_equilibrium_with": ["the phases into which the crystal would decompose, in its place", "solid GaTe from the Materials Project", "solid GaSe from the Materials Project"]}}, "ground_state": {"method": "r²SCAN+rVV10", "program": "our DFT code", "energy_above_hull_meV_per_atom": 18, "magnetic_order": "none"}, "notes_on_the_results": {"notes": ["Aligned by the mean electrostatic potential, HSE06's valence-band top lies 0.16 eV below r²SCAN+rVV10's, and its conduction-band bottom 0.22 eV above r²SCAN+rVV10's, whose gap is 1.23 eV with the supercell's settings. These values leave out spin–orbit coupling, which narrows the ground state's gap by 0.06 eV. Unless it is said below, a deep level stays put while those edges move, so its depth changes by that edge's shift.", "The defect is neutral at every Fermi level, with no level in the gap. No negative state was found to be stable in the gap (though the crossing (0/−1) lies only 0.29 eV inside the conduction band).", "At a charge of 0, it has 1 Ga at 2.49 Å and 2 In at 2.68 Å, where Te had 1 Ga at 2.68 Å and 2 In at 2.84 Å.", "At a charge of −2 it or the atoms near it can rearrange, but the best such structure that was found misses being stable by 0.58 eV where it comes nearest: it has 1 Ga at 2.46 Å and 2 In at 2.69 to 2.72 Å, where Te had 1 Ga at 2.68 Å and 2 In at 2.84 Å, and lies 0.4 Å off the site.", "These energies put the crystal 18 meV per atom above its competing phases of other formulas, which is within the functional's error, so it is taken as level with them, which narrows the chemical potentials' range or fixes them.", "These numbers aren't settled, and are only for information. With the Fermi level at the valence-band top, the formation energy came out at 3.92 eV at a charge of −2.", "At a charge of −1, where it isn't stable, the last carriers may be the band's own, which only so small a cell holds near the defect. An electron that might trap itself beside it wasn't sought. Only the nearest neighbours are listed, so longer bonds may be left out."], "on_the_method": {"known_error": "This sort of defect wasn't checked systematically, but donors' levels deeper than 0.1 eV were 0.4 eV from measured ones on average, and anion vacancies' 0.6 eV; formation energies were 0.5 eV off for Schottky and Frenkel pairs, nearly all in halides, and a like calculation of neutral oxygen vacancies was 0.8 eV off."}}, "run_times": {"this_property": ["Our DFT code, r²SCAN single point, 2 runs (12 atoms): 10 s (24 k-points) and 35 s (120 k-points) on 4 vCPUs (Intel Xeon).", "Our DFT code, r²SCAN single point with band energies, 4 runs (12 atoms, 24 k-points): from 15 s (bands at 12 k-points) to 30 s (bands at 41 k-points) on 4 vCPUs (Intel Xeon), summing to 86 s.", "Our DFT code, HSE06 single point with band energies (12 atoms, 60 k-points, bands at 6 k-points): 4.6 min on 32 vCPUs (Intel Xeon).", "Our DFT code, r²SCAN single point with band energies (12 atoms, 60 k-points, bands at 4 k-points): 15 s on 4 vCPUs (Intel Xeon 6975P-C).", "Our DFT code, r²SCAN DFPT Γ-point phonons, permittivity and Born charges with their ground state (12 atoms, 60 k-points, further k-points of its own for the field's response): 2.4 min on 16 vCPUs (AMD EPYC).", "pydefect, finite-size charge corrections, 15 runs: 2 s each on 4 vCPUs (Intel Xeon), summing to 30 s.", "Its runs, timed or not, include those on the perfect crystal, and any on an element, but not those behind its hull of competing phases."]}}